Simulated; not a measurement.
{"formula": "Ba2MgGe2O7", "space_group": "P-42_1m", "property": "point defect", "of": {"defect": "N on O's site", "site": ["O", "2c", 0, 0.5, 0.8394]}, "method": {"name": "DD-RSH-CAM supercell at one k-point, with the atoms held where r²SCAN left them after a search in PBEsol, and corrected for its size", "program": "VASP 6.6.1, with our DFT code for the band gap and the permittivities, and pydefect 0.10.1 for the correction", "known_error": "Four deep acceptors' levels were 0.4 to 1.2 eV deeper than measured."}, "notes": ["Each charge's spin was chosen at a k-point that splits degenerate levels, and in PBEsol unless another came close there, so a higher one may be the true one. Only the nearest neighbours are listed, so longer bonds may be left out.", "The remaining notes are on the crystal's structure and ground state.", "The gap in r²SCAN is typically 20 to 30% too narrow, by our tests."], "caution": "Some of these results are doubtful; see the notes after them.", "structure": {"cell": {"a": 8.388, "c": 5.562}, "sites": [["Ba", "4e", 0.1651, 0.6651, 0.4911], ["Mg", "2a", 0, 0, 0], ["Ge", "4e", 0.3589, 0.8589, 0.0421], ["O", "2c", 0, 0.5, 0.8394], ["O", "4e", 0.3612, 0.8612, 0.7315], ["O", "8f", 0.0792, 0.1829, 0.8142]], "relaxed_in": "r²SCAN", "starting_structure": "a calculated one from the Materials Project"}, "values": {"host_band_gap_eV": 7.72, "stable_charges": [1, 0, -1], "transition_levels": [{"charges": "+1/0", "above_valence_band_eV": 2.26, "below_conduction_band_eV": 5.46}, {"charges": "0/-1", "above_valence_band_eV": 4.12, "below_conduction_band_eV": 3.6}]}, "ground_state": {"method": "r²SCAN", "program": "our DFT code", "energy_above_hull_meV_per_atom": 0, "magnetic_order": "none"}, "notes_on_the_results": {"notes": ["Charges from +1 to −1 were calculated, in a supercell of 48 atoms whose images lie 10.1 Å apart. There, at one mean-value k-point, away from Γ, VASP relaxed 13 defect structures with PBEsol, and then, with r²SCAN, the best at each charge that the defect held. A relaxation stops, often at its first step in the second functional, once it is predicted to gain under 4 meV more in the first or 8 meV in the second, and that gain is counted. One that runs out of steps may have up to 50 meV left. The size correction (after Kumagai and Oba) uses a static permittivity of 7.7 to 8.9 by axis. Of three sites it is on the one that is lowest at a charge of −1, by 0.74 and 0.77 eV in PBEsol. Its other charges were started only there, and on another site its levels may differ.", "VASP then ran DD-RSH-CAM on three of the defect's structures and on the perfect cell, with the atoms held. Those are the states that were stable in r²SCAN or might become so, and the hybrid hasn't tested any other charge. The valence-band top is the perfect cell's highest level, moved by r²SCAN's step from its k-point to the true top, and the gap of 7.7 eV is DD-RSH-CAM's by our DFT code. DD-RSH-CAM's share of exact exchange falls from 100% at short range to 34% at long range, which is the inverse of the crystal's electronic permittivity, and is half way between at 0.4 Å.", "As the Fermi level rises through the gap, the defect's charge goes from +1 to 0, then −1. (+1/0) lies 2.26 eV above the valence-band top and 5.46 eV below the conduction-band bottom. (0/−1) lies 4.12 eV above the valence-band top and 3.60 eV below the conduction-band bottom.", "Counting from the valence-band top, the study from r²SCAN's energies, in HSE06's gap of 5.5 eV, has (+1/0) at 0.89 eV; (0/−1) at 2.51 eV. That puts (+1/0) 4.62 eV and (0/−1) 3.01 eV below HSE06's conduction-band bottom.", "At a charge of −1, it has 2 Ge at 1.78 Å, where O had 2 Ge at 1.80 Å. At a charge of 0, with one unpaired electron and 79% of the atoms' spin on one N, it has 2 Ge at 1.85 Å, where O had 2 Ge at 1.80 Å. At a charge of +1, with two unpaired electrons and 76% of the atoms' spin on one N, it has 2 Ge at 1.91 Å, where O had 2 Ge at 1.80 Å, and lies 0.3 Å off the site.", "At a charge of +1, DD-RSH-CAM leaves a force of 1.2 eV/Å, net of any in the perfect cell, on an atom, so that state might gain up to some tenths of an eV by relaxing.", "In the study in r²SCAN, the last hole at a charge of +1 is bound hardly more deeply, if at all, than one that traps itself in the perfect crystal, which gains 0.82 eV with its self-interaction avoided. So it may belong or pass to the host, and that charge may not be stable. In our tests on nine oxides of Zn, Cd or main-group metals, DD-RSH-CAM's gap was always wider than the measured one, by 0.7 eV on average. So this gap may be too wide, and levels may lie nearer one edge or both than is given."]}, "run_times": {"this_property": ["Our DFT code, r²SCAN DFPT permittivity and Born charges with their ground state (24 atoms, 24 k-points, further k-points of its own for the field's response): 22 s on 16 vCPUs (AMD EPYC).", "Our DFT code, RPA@r²SCAN dielectric matrix at one q-point with its ground state (24 atoms, 2 k-points, 1,632 empty bands, 150 eV screening cutoff): 54 s on 16 vCPUs (AMD EPYC).", "Our DFT code, DD-RSH-CAM single point (24 atoms, 16 k-points): 83 s on 16 vCPUs (AMD EPYC).", "Our DFT code, DD-RSH-CAM's screened stand-in single point with band energies (24 atoms, 16 k-points, bands at 1 k-point): 95 s on 16 vCPUs (AMD EPYC).", "Our DFT code, r²SCAN single point (24 atoms, 24 k-points): 16 s on 4 vCPUs (AMD EPYC).", "Our DFT code, HSE06 single point with band energies (24 atoms, 16 k-points, bands at 1 k-point): 65 s on 16 vCPUs (AMD EPYC).", "Our DFT code, r²SCAN single point with band energies (24 atoms, 54 k-points, bands at 4 k-points): 25 s on 4 vCPUs (AMD EPYC).", "Our DFT code, r²SCAN DFPT Γ-point phonons, permittivity and Born charges with their ground state (24 atoms, 24 k-points, further k-points of its own for the field's response): 76 s on 16 vCPUs (AMD EPYC).", "pydefect, finite-size charge corrections, 14 runs: 2 to 3 s each on 4 vCPUs (AMD EPYC), summing to 31 s.", "Its runs, timed or not, include those on the perfect crystal, and the semilocal search for the defect's structures."]}}